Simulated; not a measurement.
{"formula": "HfIrAl2", "space_group": "Cmcm", "property": "relaxed structure and formation energy", "method": {"name": "r²SCAN", "program": "dft", "known_error": "On alloys and other crystals with few anions or none in our tests, it missed measured formation enthalpies by 0.05 eV per atom and volumes by 1.5% on average. Its competing phases and elements may have used any of our builds. Put on one zero, their energies agreed within 0.13 meV per atom in nine of ten, but about one magnetic run in fifty ended in another state."}, "notes": ["A learned potential took the relaxation's first steps, and DFT finished it. No distortion of lower symmetry was looked for, except any that an order of spins or orbitals brings, so the crystal may be unstable against one.", "The values with spin–orbit coupling rest on a further run, with no atom moved. All the others leave it out.", "The hull is built from a list of measured and predicted phases of these elements, in the same method. Most of those were relaxed by a learned potential and then loosely by DFT, which in a few left the potential's cell as it was.", "In our tests the cohesive energies of 22 transition metals missed by 0.4 eV per atom on average, and a compound carries its elements' errors in proportion.", "The states at the Fermi level are averaged over about 0.1 eV.", "The formation energy is relative to hcp Hf, fcc Ir and fcc Al.", "Our list of phases has no other structure of this formula, so none was compared."], "values": {"formation_energy_eV_per_atom": -0.84, "energy_above_hull_meV_per_atom": 73, "cohesive_energy_eV_per_atom": 6.01, "band_gap_eV": 0.0, "states_at_fermi_level_per_eV_per_atom": 0.4, "unenhanced_sommerfeld_coefficient_mJ_per_K2_per_mol_of_atoms": 0.93, "density_g_per_cm3": 10.52, "volume_Å3_per_atom": 16.77, "magnetic_order": "none", "formation_energy_with_spin_orbit_eV_per_atom": -0.838, "band_gap_with_spin_orbit_eV": 0.0, "states_at_fermi_level_with_spin_orbit_per_eV_per_atom": 0.41, "dimensions_of_bonding": 3, "is_polar": false, "nearest_neighbours_Å": {"Ir–Al": 2.5, "Hf–Ir": 2.73}, "neighbours": {"Hf": "3 Ir (1 at 2.73 and 2 at 2.93 Å), 10 Al (4 at 2.97, 2 at 3.06 and 4 at 3.21 Å) and 2 Hf at 3.67 Å [2 more Ir at 3.62 Å]", "Ir": "6 Al (2 at 2.50 and 4 at 2.56 Å) and 3 Hf (1 at 2.73 and 2 at 2.93 Å)", "Al": "3 Ir (1 at 2.50 and 2 at 2.56 Å), 4 Al (1 at 2.69, 1 at 2.76 and 2 at 3.05 Å) and 5 Hf (2 at 2.97, 1 at 3.06 and 2 at 3.21 Å)"}, "lowest_mixture_of_other_formulas": [{"formula": "Hf3Ir4Al8", "space_group": "Fm-3m", "share_of_atoms": 0.625, "formation_energy_eV_per_atom": -0.942, "structure_is_from": "Alexandria"}, {"formula": "Hf2IrAl3", "space_group": "P6_3/mmc", "share_of_atoms": 0.25, "formation_energy_eV_per_atom": -0.787, "structure_is_from": "Alexandria"}, {"formula": "HfIrAl", "space_group": "Pnma", "share_of_atoms": 0.125, "formation_energy_eV_per_atom": -1.016, "structure_is_from": "OQMD"}], "energy_above_that_mixture_meV_per_atom": 73}, "structure": {"cell": {"a": 4.134, "b": 9.599, "c": 6.759}, "sites": [["Hf", "4c", 0, 0.0743, 0.25], ["Ir", "4c", 0, 0.79, 0.25], ["Al", "8f", 0, 0.3608, 0.0514]], "relaxed_in": "r²SCAN", "before_relaxation": {"source": "a calculated one from the Alexandria database", "space_group": "Cmcm", "cell": {"a": 4.158, "b": 9.622, "c": 6.801}, "sites": [["Hf", "4c", 0, 0.0747, 0.25], ["Ir", "4c", 0, 0.7897, 0.25], ["Al", "8f", 0, 0.362, 0.0514]]}}, "notes_on_the_results": {"notes": ["No lower state came from starting with parallel or opposed spins."]}, "run_times": {"relaxation_and_ground_state": ["The learned potential PET-MAD, first guess at the structure, which DFT may not use (8 atoms): 15 s on 4 vCPUs (AMD EPYC).", "r²SCAN single point, 8 runs (8 atoms): from 12 s (240 k-points, light settings) to 39 s (240 k-points, spin-polarised, light settings) on 4 vCPUs (Intel Xeon), summing to 3.0 min.", "r²SCAN single point, 4 runs (16 atoms, spin-polarised, light settings): from 15 s (120 k-points) to 36 s (144 k-points) on 16 vCPUs (Intel Xeon), summing to 87 s.", "r²SCAN relaxation, 2 runs (8 atoms): 12 s (288 k-points, 6 steps) and 18 s (800 k-points, 4 steps) on 16 vCPUs (Intel Xeon).", "r²SCAN single point with band energies (8 atoms, 320 k-points, bands at 286 k-points): 15 s on 16 vCPUs (Intel Xeon).", "r²SCAN single point with density of states (8 atoms, 162 k-points, 1,296-point k-mesh for the density of states): 13 s on 16 vCPUs (Intel Xeon).", "r²SCAN+SOC single point with density of states (8 atoms, 162 k-points, 1,296-point k-mesh for the density of states): 35 s on 16 vCPUs (Intel Xeon).", "Together these used 61 vCPU-minutes."]}}